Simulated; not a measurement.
{"formula": "PbGdAuTe3", "space_group": "Cmcm", "property": "relaxed structure and formation energy", "method": {"name": "r²SCAN+rVV10", "program": "dft"}, "notes": ["A learned potential took the relaxation's first steps, and DFT finished it. No distortion of lower symmetry was looked for, except any that an order of spins or orbitals brings, so the crystal may be unstable against one.", "The values with spin–orbit coupling rest on a further run, with no atom moved and the spins started along c. All the others leave it out. In our tests on four compounds of Pb, formation energies lay 0.12 eV per atom below measured enthalpies on average without the coupling, and 0.03 below with it.", "The hull is built from a list of measured and predicted phases of these elements, in the same method. Most of those were relaxed by a learned potential and then loosely by DFT, which in a few left the potential's cell as it was.", "In our tests the cohesive energies of 22 transition metals missed by 0.4 eV per atom on average, and a compound carries its elements' errors in proportion.", "Without spin–orbit coupling, which lowers free atoms of Tl, Pb, Bi and Po, the cohesive energy is too high.", "A label such as Te1 counts that element's sites, in the structure's order.", "Our list of phases has no other structure of this formula, so none was compared.", "Its gap is called direct or indirect in the zone of the magnetic cell, which is twice as large as the crystal's primitive cell and folds its bands.", "Without spin–orbit coupling, the gap in r²SCAN+rVV10 of a compound of Pb, Bi or Po can be far wider than the real one, as it is in PbTe and Bi₂Te₃.", "With spin–orbit coupling a gap in r²SCAN+rVV10 is usually too narrow, so it needn't be nearer the real one than the gap without.", "r²SCAN+rVV10 can choose the wrong magnetic order, or give one to a crystal that really has none."], "caution": "Some of these results are doubtful; see the notes after them.", "values": {"formation_energy_eV_per_atom": -0.829, "energy_above_hull_meV_per_atom": 34, "cohesive_energy_eV_per_atom": 3.95, "band_gap_eV": 0.25, "gap_is_direct": false, "least_direct_gap_eV": 0.8, "density_g_per_cm3": 8.82, "volume_Å3_per_atom": 29.64, "magnetic_order": "antiferromagnetic", "kind_of_order_is_decided_in_this_method": false, "net_moment_μB_per_formula_unit": 0.0, "formation_energy_with_spin_orbit_eV_per_atom": -0.791, "band_gap_with_spin_orbit_eV": 0.0, "dimensions_of_bonding": 3, "is_polar": false, "nearest_neighbours_Å": {"Au–Te": 2.77, "Gd–Te": 3.12, "Pb–Te": 3.28}, "neighbours": {"Pb": "8 Te (4 at 3.28, 2 at 3.41 and 2 at 3.91 Å) and 2 Au at 3.61 Å", "Gd": "6 Te at 3.12 Å and 4 Au at 3.56 Å [GdTe₆ octahedron, angles 83 to 97°]", "Au": "4 Te (2 at 2.77 and 2 at 2.81 Å), 4 Gd at 3.56 Å and 2 Pb at 3.61 Å [AuTe₄ tetrahedron, angles 100 to 114°]", "Te1": "2 Au at 2.81 Å (100° apart), 2 Gd at 3.12 Å and 2 Pb at 3.41 Å", "Te2": "1 Au at 2.77 Å, 2 Gd at 3.12 Å and 3 Pb (2 at 3.28 and 1 at 3.91 Å)"}, "lowest_mixture_of_other_formulas": [{"formula": "PbTe", "space_group": "Fm-3m", "share_of_atoms": 0.333, "formation_energy_eV_per_atom": -0.489, "structure_is_from": "the Materials Project"}, {"formula": "Gd2Te5", "space_group": "Cmcm", "share_of_atoms": 0.292, "formation_energy_eV_per_atom": -1.224, "structure_is_by_analogy": true}, {"formula": "Gd2Te3", "space_group": "Pnma", "share_of_atoms": 0.208, "formation_energy_eV_per_atom": -1.648, "structure_is_from": "the Materials Project"}, {"formula": "Au", "share_of_atoms": 0.167}], "energy_above_that_mixture_meV_per_atom": 34}, "structure": {"cell": {"a": 4.306, "b": 14.718, "c": 11.225}, "sites": [["Pb", "4c", 0, 0.2276, 0.25], ["Gd", "4a", 0, 0, 0], ["Au", "4c", 0, 0.5303, 0.25], ["Te", "4c", 0, 0.9073, 0.25], ["Te", "8f", 0, 0.353, 0.5568]], "relaxed_in": "r²SCAN+rVV10", "before_relaxation": {"source": "a calculated one from the Open Quantum Materials Database", "space_group": "Cmcm", "cell": {"a": 4.297, "b": 14.958, "c": 11.197}, "sites": [["Pb", "4c", 0, 0.2263, 0.25], ["Gd", "4a", 0, 0, 0], ["Au", "4c", 0, 0.5318, 0.25], ["Te", "4c", 0, 0.9073, 0.25], ["Te", "8f", 0, 0.3526, 0.5536]]}}, "notes_on_the_results": {"notes": ["The lowest orders that were compared lie within 1 meV per magnetic atom of each other, so in this method the crystal would order only below about 10 K, if at all, unless other pairs of spins couple more strongly.", "Through its 8 Te, Pb shares faces with 2 Pb, edges with 4 Pb, 6 Gd and 3 Au, and corners with 4 Gd and 4 Au. Through its 6 Te, Gd shares edges with 6 Pb, 2 Gd and 4 Au, and corners with 4 Pb and 2 Gd (Gd–Te–Gd 128°). Through its 4 Te, Au shares edges with 3 Pb and 4 Gd, and corners with 4 Pb and 2 Au (Au–Te–Au 100°).", "The formation energy is relative to fcc Pb, ferromagnetic hcp Gd, fcc Au and trigonal Te.", "The magnetic order is undecided, since the lowest states are too close to rank with confidence.", "The gap depends on the order: in r²SCAN+rVV10 and on the same k-points, another state, with a net moment of 7.0 μB per formula unit, has a gap that is 0.11 eV narrower.", "With spin–orbit coupling it has no gap, as the valence and conduction bands touch."], "on_the_method": {"known_error": "On compounds with a large volume per atom in our tests, it missed measured formation enthalpies by 0.06 eV per atom and volumes by 1.7% on average. Its competing phases and elements may have used any of our builds. Put on one zero, their energies agreed within 0.13 meV per atom in nine of ten, but about one magnetic run in fifty ended in another state."}}, "run_times": {"relaxation_and_ground_state": ["The learned potential PET-OMat, first guess at the structure, which DFT may not use (12 atoms): 9 s on 4 vCPUs (Intel Xeon).", "r²SCAN+rVV10 single point, 3 runs (12 atoms, spin-polarised): from 29 s (24 k-points) to 36 s (48 k-points, light settings) on 4 vCPUs (Intel Xeon), summing to 99 s.", "r²SCAN+rVV10 single point, 9 runs (spin-polarised): from 12 s (12 atoms, 48 k-points, light settings) to 30 s (24 atoms, 24 k-points, light settings) on 16 vCPUs (Intel Xeon), summing to 2.9 min.", "r²SCAN+rVV10 relaxation, 3 runs (spin-polarised): from 19 s (12 atoms, 120 k-points, 2 steps) to 59 s (12 atoms, 120 k-points, 8 steps) on 16 vCPUs (Intel Xeon), summing to 1.8 min.", "r²SCAN+rVV10 single point with band energies, 3 runs (24 atoms, spin-polarised): from 28 s (20 k-points, bands at 12 k-points) to 1.7 min (60 k-points, bands at 65 k-points) on 16 vCPUs (Intel Xeon), summing to 3.5 min.", "r²SCAN+rVV10+SOC single point with band energies (24 atoms, 20 k-points, bands at 12 k-points): 2.0 min on 16 vCPUs (Intel Xeon).", "Together these used 2.8 vCPU-hours."]}}